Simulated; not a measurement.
{"formula": "Y4ScS4", "space_group": "I4/m", "property": "plasma frequency and Fermi velocity", "method": {"name": "r²SCAN", "program": "The DFT code and BoltzTraP2 26.3.1", "known_error": "In our tests on 28 metals, its plasma frequencies missed the measured ones by 13% in the median and were mostly too high, most of all in the magnets Fe and FeSn, at 1.7 and 2.6 times the measured."}, "notes": ["BoltzTraP2 interpolated the bands from 395 irreducible k-points. The sums over the Fermi surface are at 300 K, without spin–orbit coupling. The plasma frequency is Drude's, unscreened. All electrons are taken to have one mean free path λ, which isn't calculated. Correlations that make electrons heavier are left out."], "values": {"plasma_frequency_eV": 3.52, "rms_fermi_velocity_1e5_m_per_s": 4.03, "resistivity_times_mean_free_path_1e-16_ohm_m2": 17.2, "lowest_plasma_frequency_eV": 3.42, "highest_plasma_frequency_eV": 3.7, "resistivity_times_mean_free_path_along_best_axis_1e-16_ohm_m2": 15.1, "resistivity_times_mean_free_path_along_worst_axis_1e-16_ohm_m2": 18.6}, "structure": {"cell": {"a": 8.514, "c": 5.487}, "sites": [["Y", "8h", 0.2016, 0.4015, 0], ["Sc", "2a", 0, 0, 0], ["S", "8h", 0.0953, 0.7072, 0]], "relaxed_in": "r²SCAN", "starting_structure": "a calculated one from the Alexandria database"}, "ground_state": {"method": "r²SCAN", "program": "dft", "energy_above_hull_meV_per_atom": 48, "magnetic_order": "none"}, "notes_on_the_results": {"notes": ["The plasma frequency is 3.42 eV in the ab plane and 3.70 along c, with a root mean square of 3.52. On their own k-mesh, these sums have 0.64 states per eV and atom at the Fermi level.", "The resistivity times λ is 18.6 × 10⁻¹⁶ Ω m² in the ab plane and 15.1 along c, with a harmonic mean of 17.2."]}, "run_times": {"this_property": ["r²SCAN single point with band energies (9 atoms, 256 k-points, bands at 56 k-points): 15 s on 4 vCPUs (AMD EPYC).", "r²SCAN single point with band energies, 4 runs (9 atoms, 256 k-points): from 10 s (bands at 168 k-points) to 14 s (bands at 395 k-points) on 16 vCPUs (AMD EPYC), summing to 49 s.", "BoltzTraP2, band interpolation and Boltzmann transport, 3 runs (9 atoms, 5 bands): from 3 s (56 irreducible k-points) to 5 s (395 irreducible k-points) on 4 vCPUs, summing to 11 s.", "Together these used 15 vCPU-minutes."]}}